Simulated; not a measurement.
{"formula": "La6TaO12", "space_group": "R-3", "property": "surface energy and work function", "of": {"face": "(1 0 -1 1)", "termination": "O, with O at 0.24 Å and La at 0.33 Å beneath it as cut"}, "method": {"name": "r²SCAN on a slab", "program": "dft", "known_error": "In our r²SCAN tests on four faces of Fe and Ni, work functions were 0.25 to 1.0 eV too low, and Fe's mean surface energy matched measurement; other magnets' are untested."}, "notes": ["The slab was started in the crystal's magnetic order, and no other was tried at the face.", "The surface stress is rough: in our test on one face of a metal, it went from 0.8 to 1.9 N/m with the mesh and the thickness.", "The cut breaks 17.4 La–O (2.46 to 2.49 Å) bonds per nm², for the two new faces together.", "The slab is bare and stoichiometric. A learned potential (PET-OMat) chose its cut and starting positions, from which r²SCAN relaxed it. A reconstruction may have been missed, and no other thickness was tried.", "The values leave out spin–orbit coupling.", "The remaining notes are on the crystal's structure and ground state.", "Without a U, r²SCAN can turn an insulating oxide or halide with moments into a metal.", "r²SCAN can give a metal moments that are too large, or that the real one lacks, and can choose the wrong order."], "caution": "Some of these results are doubtful; see the notes after them.", "values": {"surface_energy_J_per_m2": 0.91, "work_function_eV": null, "tensile_surface_stress_averaged_over_directions_N_per_m": 0.0, "outer_atoms_move_out_from_slab_middle_A": {"O": 0.02}}, "structure": {"cell": {"a": 10.33, "c": 9.916}, "sites": [["La", "18f", 0.0526, 0.2602, 0.6536], ["Ta", "3a", 0, 0, 0], ["O", "18f", 0.0391, 0.2275, 0.404], ["O", "18f", 0.0407, 0.1833, 0.8934]], "relaxed_in": "r²SCAN", "starting_structure": "a calculated one from the Alexandria database", "slab": {"atoms": 38, "thickness_A": 13.3, "surface_cell": {"a": 6.82, "b": 6.82, "gamma": 98.5}}}, "ground_state": {"method": "r²SCAN", "program": "dft", "energy_above_hull_meV_per_atom": 50, "magnetic_order": "ferromagnetic"}, "notes_on_the_results": {"notes": ["The crystal has next to no gap, but the slab has one of 0.83 eV, and its Fermi level is taken at the middle of that. So its levels are unreliable, and aren't given as values.", "By its gap, even the slab's middle seems to have lost the crystal's carriers. So the surface energy and stress may depend on the slab's thickness, and needn't be a thick crystal's.", "The remaining notes are on the crystal's structure and ground state.", "The ground state's Fermi level lies less than 0.1 eV below a gap of about 4.3 eV, with 1 hole between them for every 19 atoms."]}, "run_times": {"this_property": ["The learned potential PET-OMat, first guess at the structure, which DFT may not use (19 atoms): 13 s on 4 vCPUs (AMD EPYC).", "The learned potential PET-OMat, screening and relaxations of candidate slabs, 5 runs: from 9 s (at most 96 atoms) to 3.7 min (at most 96 atoms, 13 faces) on 16 vCPUs (Intel Xeon), summing to 9.4 min.", "r²SCAN relaxation in a fixed cell, 3 runs (spin-polarised, cell with vacuum): from 3.0 min (38 atoms, 36 k-points, 9 steps) to 16 min (114 atoms, 12 k-points, 9 steps) on 16 vCPUs (AMD EPYC), summing to 27 min.", "r²SCAN single point, 5 runs (spin-polarised): from 2.0 min (38 atoms, 64 k-points, cell with vacuum) to 10 min (114 atoms, 24 k-points, cell with vacuum) on 16 vCPUs (AMD EPYC), summing to 21 min.", "r²SCAN single point (19 atoms, 672 k-points, spin-polarised): 7 s on one H100 GPU.", "r²SCAN single point with band energies, 3 runs (spin-polarised, cell with vacuum): from 2.6 min (38 atoms, 64 k-points, bands at 20 k-points) to 9.6 min (114 atoms, 24 k-points, bands at 11 k-points) on 16 vCPUs (AMD EPYC), summing to 20 min.", "Together these used 21 vCPU-hours and 7 s of an H100.", "These runs were for 3 cuts of its faces together."]}}